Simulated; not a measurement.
{"formula": "EuAs2O6", "space_group": "P-31m", "property": "relaxed structure and formation energy", "method": {"name": "r²SCAN", "program": "dft", "known_error": "On oxides and halides in our tests, it missed measured formation enthalpies by 0.07 eV per atom and volumes by 1% on average. Its competing phases and elements may have used any of our builds. Put on one zero, their energies agreed within 0.13 meV per atom in nine of ten, but about one magnetic run in fifty ended in another state."}, "notes": ["A learned potential took the relaxation's first steps, and DFT finished it. No distortion of lower symmetry was looked for, except any that an order of spins or orbitals brings, so the crystal may be unstable against one.", "The hull is built from a list of measured and predicted phases of these elements, in the same method. Most of those were relaxed by a learned potential and then loosely by DFT, which in a few left the potential's cell as it was.", "The states at the Fermi level are averaged over about 0.1 eV.", "r²SCAN can make the volume of a compound of divalent Eu 5% too small.", "Going by its formulas, the lowest mixture of competing phases holds more trivalent Eu than the crystal does. r²SCAN binds that ion too weakly, and so puts the crystal too low against that mixture, by up to about 70 meV per atom.", "r²SCAN can choose the wrong magnetic order in a metal."], "caution": "Some of these results are doubtful; see the notes after them.", "values": {"formation_energy_eV_per_atom": -1.9, "energy_above_hull_meV_per_atom": 48, "cohesive_energy_eV_per_atom": 4.67, "band_gap_eV": 0.0, "states_at_fermi_level_per_eV_per_atom": 0.25, "unenhanced_sommerfeld_coefficient_mJ_per_K2_per_mol_of_atoms": 0.59, "density_g_per_cm3": 5.91, "volume_Å3_per_atom": 12.42, "magnetic_order": "ferromagnetic", "kind_of_order_is_decided_in_this_method": false, "net_moment_μB_per_formula_unit": 6.95, "dimensions_of_bonding": 3, "is_polar": false, "nearest_neighbours_Å": {"As–O": 1.85, "Eu–O": 2.49}, "neighbours": {"Eu": "6 O at 2.49 Å [EuO₆ octahedron, angles 81 to 99°]", "As": "6 O at 1.85 Å [AsO₆ octahedron, angles 80 to 98°]", "O": "2 As at 1.85 Å (100° apart) and 1 Eu at 2.49 Å"}, "lowest_mixture_of_other_formulas": [{"formula": "EuAsO4", "space_group": "I4_1/a", "share_of_atoms": 0.667, "formation_energy_eV_per_atom": -2.302, "structure_is_by_analogy": true}, {"formula": "AsO2", "space_group": "Pnma", "share_of_atoms": 0.333, "formation_energy_eV_per_atom": -1.238, "structure_is_from": "the Materials Project"}], "energy_above_that_mixture_meV_per_atom": 48}, "structure": {"cell": {"a": 4.901, "c": 5.372}, "sites": [["Eu", "1a", 0, 0, 0], ["As", "2d", "1/3", "2/3", 0.5], ["O", "6k", 0.3822, 0, 0.3062]], "relaxed_in": "r²SCAN", "before_relaxation": {"source": "a calculated one from the Open Quantum Materials Database", "space_group": "P-31m", "cell": {"a": 4.888, "c": 5.238}, "sites": [["Eu", "1a", 0, 0, 0], ["As", "2d", "1/3", "2/3", 0.5], ["O", "6k", 0.38, 0, 0.2985]]}}, "notes_on_the_results": {"notes": ["Through its 6 O, Eu shares corners with 12 As. Through its 6 O, As shares edges with 3 As, and corners with 6 Eu.", "The formation energy is relative to distorted bcc Eu (antiferromagnetic in r²SCAN), black As (not its usual form) and O₂ molecules.", "Another structure of this formula, one built by analogy with a form of SrAs₂O₆, in space group P6_3/mcm, lies 6 meV per atom below the crystal. That structure has a formation energy of −1.906 eV per atom and 12.4 Å³ per atom, and is listed with 18 atoms in its primitive cell. On its own mesh of k-points, that structure's gap is zero in r²SCAN (a full calculation may find another magnetic order, and a gap that differs by about 1 eV).", "The EuAsO₄ in the mixture lies 9 meV per atom below a measured form, which is in space group I4_1/amd (COD 8103016).", "The relaxed crystal is itself among the listed phases, one built by analogy with a form of SrAs₂O₆.", "The magnetic order is undecided, since the lowest states are too close to rank with confidence.", "It has no gap, as the valence and conduction bands overlap, by at least 0.36 eV. r²SCAN puts europium's filled 4f states too high, which often closes a gap, and then makes its magnetic order unreliable. In that functional the crystal's electrons nearly fill whole bands, so the real one may well be a semiconductor."]}, "run_times": {"relaxation_and_ground_state": ["The learned potential PET-OMat, first guess at the structure, which DFT may not use (9 atoms): 12 s on 4 vCPUs (Intel Xeon).", "r²SCAN single point, 9 runs (spin-polarised): from 12 s (9 atoms, 324 k-points, light settings) to 19 s (9 atoms, 6×6×6 k-mesh, light settings) on 4 vCPUs (Intel Xeon), summing to 2.3 min.", "r²SCAN single point, 6 runs (spin-polarised): from 10 s (18 atoms, 144 k-points, light settings) to 2.7 min (36 atoms, 384 k-points) on 16 vCPUs (Intel Xeon), summing to 4.2 min.", "r²SCAN relaxation, 3 runs (9 atoms, spin-polarised): from 16 s (448 k-points, 5 steps) to 20 s (800 k-points, 3 steps) on 16 vCPUs, summing to 54 s.", "r²SCAN single point (9 atoms, 1,536 k-points, spin-polarised): 46 s on 16 vCPUs (Intel Xeon).", "r²SCAN single point with band energies, 2 runs (9 atoms, 800 k-points, spin-polarised): 21 s (bands at 47 k-points) and 27 s (bands at 526 k-points) on 16 vCPUs (Intel Xeon).", "Together these used 1.9 vCPU-hours."]}}